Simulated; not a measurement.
{"film": "amorphous In–Ga oxide (In:Ga = 1:5)", "defect": "one added H", "series": "Added H atoms in amorphous In–Ga oxide (In:Ga = 1:5), from site to site", "method": "Plane-wave PAW DFT in our DFT code, at the one k-point (¼, ¼, ¼) and at the film's own fixed lattice. r²SCAN found the structures, with the middle of a smooth cutoff at 330 eV in the searches and then at 540 eV. HSE06, DD-PBE0 and HISS are single points at those structures, at 510 eV. DD-PBE0 has 1/ε∞ = 0.298 of exact exchange, by the film's calculated ε∞, and HISS is a double range-separated hybrid. An even number of electrons was relaxed without spin, and then tested for a lower magnetic state in r²SCAN, but in the hybrids only at saddles with a narrow gap. \"HSE06, relaxed\" is no single point, but has each structure converged again in HSE06. At each charge DFT relaxed starting structures about the site, and for a full shell that stayed there a learned potential proposed more. The lowest form at the site was taken, which needn't be the lowest in the cell. Where hops were searched, it then settled, step by step, into any lower minimum that it reaches with its electrons kept, either over less than 0.2 eV or, if that minimum is no hop away, by a way no higher than its lowest hop. Values are for the settled form unless they say otherwise. H was searched throughout one sphere, of radius 3.5 Å about an O, so its forms lie at different places. At +1 it's a hydroxyl. At −1 it was searched as H⁻ on metal, and separately as a hydroxyl beside two electrons that metals trap within 4.2 Å of the H, and a level takes the lower of those in each method unless it says otherwise. That second search mostly began by drawing two metals together as the O between them made way. It had no learned potential, hops or settling, so how fast its form arises is unknown, and charge 0 wasn't started from it. A hop moves an O or H by over 1.5 Å to another site, or changes what an H is bonded to. It keeps any trapped electrons at every minimum and saddle on its way, and in r²SCAN has a barrier back of at least 0.15 eV. Its barrier is r²SCAN's highest saddle over the start, with no zero-point energy or correction for images. Where it has several, those within 0.1 eV of that one were tested too, and some lower ones, as where its prefactor is large. Its rate adds the waiting time over any of them that lengthens the wait by a quarter or more in some method. An untested one may still be the slowest. A rate is along that one way, and counts no time in any minimum but the start. A hop's end may fall further. A single hop may be undone, so these aren't the activation energies of diffusion. Climbing-image nudged elastic bands (NEBs) ran towards the likeliest neighbouring minima. A saddle was sought at each hump, and any that converged was relaxed down both sides, until saddles, or NEBs with no hump, joined the two ends, or a few rounds had run. The lowest hops found are given, with each sort of end in turn. Rates are from harmonic transition-state theory with quantum modes and no thermal expansion, times Skodje and Truhlar's tunnelling factor for a parabolic barrier. A prefactor is one saddle's rate divided by exp(−barrier/kT), so it includes the zero-point energy, which the barrier leaves out. Every method's rate has r²SCAN's prefactor, in which any other mode within 15 cm⁻¹ of zero counts as 15. The modes are the whole cell's, at the lower cutoff. Structures and charges are r²SCAN's. In, Ga and Zn count as bonded to O within 2.65, 2.35 and 2.5 Å, and to H within 2.45, 2.2 and 2.25. A bond to O is broken or made if it passes that by 0.15 Å on both sides. Coordinates are in Å from the O, the vacant site, the H or the middle of two H.", "film's_making": "The film is modelled by 8 cubic, periodic and stoichiometric cells of 180 atoms, with no surface and no hydrogen of their own. A learned potential cooled each from a melt, at 10 K/ps from 1,900 to 700 K, at no pressure. r²SCAN relaxed the cells to zero pressure, though a cube keeps a shear stress of about 1 GPa, and aged them: it put a vacancy (neutral, and +2) or a proton at each O, or a hydride beside each metal atom, relaxed, undid that and relaxed again, and kept any form that was over 0.04 eV lower with no O–O or metal–metal bond. A wider search can still find lower ones. A sputtered or ALD film isn't made so, and its structure may differ.", "known_errors": "At 34 sites r²SCAN's search was repeated with twice the effort and another seed. Of their 50 lowest barriers, 37 stayed within 0.05 eV. The rest moved by a median of 24%, and three several-fold, mostly as the defect began in another form. At the full cutoff and with opposite finite differences, 12 hops' r²SCAN prefactors moved by 0.08 of a decade (root mean square; 20%), but the harmonic approximation itself wasn't tested. Converged again in cells eight times as large, in r²SCAN at the lower cutoff, 61 barriers moved by 0.10 eV (root mean square; 12% of their mean), and most where the defect rearranges the film widely. Nine more had saddles whose filled level lay over r²SCAN's conduction edge or within 0.3 eV of it, and at least four of those ionised. Even with their electrons kept at the defect, the nine fell by 25% on average (17% in HSE06 at those structures), and two by over 75%. At the same structures, 31 r²SCAN barriers differed in VASP by 0.05 eV (root mean square; 6%). Against the RPA at the same structures, 36 barriers of defects with H were on average 12% lower in r²SCAN, and 7 to 8% in HSE06 and DD-PBE0, while HISS's scattered by 12%. For 24 of bare vacancies, the root mean square difference was 5% in HSE06 and DD-PBE0, 10% in r²SCAN and 14% in HISS. ", "lab_check": "We found no measurement of single hops in a film, or of H⁻'s, so only H⁺'s long-range diffusion was tested. For H⁺ in crystalline In₂O₃, HSE06's diffusivity at 450 °C was 6 times the measured one, within our bar of 30 times, but its activation energy was 44% (0.21 eV) too high, which misses our bar of 25%. In amorphous InGaZnO₄, HSE06's diffusivity (a geometric mean of eight cells) was off from four measured ones by a factor of 12 (from the logarithms' root mean square), within the bar of 30, being about 12 times too low at 100 °C and 19 times too high at 400. Its activation energy was 54% (0.44 eV) over the slope through those four, which misses the bar of 25%, and the other methods' were 46 to 68% over. The search was widened after the first comparison, in which HSE06 had a factor of 14 and 61%. The four are from one study, by way of a later paper's figure, of films rich in H whose ratio we took to be 1:1:1, and don't lie on one line: deuterium's slope up to 200 °C is 0.89 eV, and H's from 300 °C is 1.29. In crystalline ZnO, where we set no bar as measured slopes disagree, HSE06's diffusivity at 300 °C was about 85 times two measured ones, which traps may lower. Models of films' anneals and transistors' drift that were built on like calculations have missed their tests against measurements.", "cell": {"atoms": "In12 Ga60 O108", "side_Å": 12.98, "film's_density_g/cm³": 5.5}, "site": "cell 8, site 93, an O that was chosen at random, apart from its cell's others", "charges": [{"charge": "+1", "start": {"hydrogen_is": "a hydroxyl", "hydrogen": [{"nearest_O_Å": 0.999, "next_O_Å": 1.7, "between_those_O_Å": 2.68, "nearest_O's_metals": "Ga at 1.87 Å (4 O), In at 2.19 Å (5 O)", "Bader_charge_e": 0.63}]}, "search": "27 relaxations at neighbouring places, 70 NEBs and 56 saddles", "hops": [{"hop": "the proton moves to another O", "saddles_on_the_way": 2, "H_moves_Å": [1.76], "film's_change": {"furthest_move": "O by 1.07 Å", "move_over_0.5_Å": "3 O and 1 Ga", "bonds_broken": "3 Ga–O", "bonds_made": "1 In–O and 2 Ga–O"}, "saddle": {"its_unstable_mode_moves_most": "H", "hydrogen": [{"nearest_O_Å": 1.197, "next_O_Å": 1.24, "between_those_O_Å": 2.4, "nearest_O's_metals": "Ga at 1.88 Å (5 O), In at 2.10 Å (5 O)", "Bader_charge_e": 0.63}], "atoms_within_3.5_Å_of_the_moving_H_xyz": "H 0.00 0.00 0.00; O -1.15 -0.11 0.32; O 1.16 0.44 -0.08; In -0.74 1.56 1.54; Ga -2.23 0.23 -1.17; Ga 2.44 -0.86 0.04; O -0.85 0.29 -2.48; Ga 1.52 2.21 -0.66; O 1.46 -2.45 0.18; O 0.37 3.09 0.47; O 0.48 -1.62 2.71; O 0.86 1.28 2.82; Ga 0.07 -1.09 -3.24; O -2.35 2.08 -1.44; Ga 0.26 -3.11 1.51", "imaginary_wavenumber_cm⁻¹": 785}, "end": {"hydrogen_is": "a hydroxyl", "hydrogen": [{"nearest_O_Å": 0.973, "next_O_Å": 2.07, "between_those_O_Å": 2.67, "nearest_O's_metals": "Ga at 1.91 Å (5 O), In at 2.18 Å (6 O), Ga at 2.26 Å (5 O)", "Bader_charge_e": 0.62}]}, "end_over_the_start_eV": {"r²SCAN": 0.92, "HSE06": 1.02, "DD-PBE0": 1.06, "HISS": 1.1, "HSE06, relaxed": 1.02}, "barrier_eV": {"r²SCAN": 1.07, "HSE06": 1.18, "DD-PBE0": 1.24, "HISS": 1.35, "HSE06, relaxed": 1.18}, "barrier's_range_across_methods": {"eV": 0.28, "percent_of_their_mean": 23}, "zero-point_change_eV": -0.16, "rates": {"100 °C": {"prefactor_THz": 640.0, "log10_of_the_rate_per_second": {"r²SCAN": 0.3, "HSE06": -1.1, "DD-PBE0": -2.0, "HISS": -3.4, "HSE06, relaxed": -1.1}, "range_in_decades": 3.7, "H's_rate_over_D's": 2.8}, "250 °C": {"prefactor_THz": 220.0, "log10_of_the_rate_per_second": {"r²SCAN": 4.0, "HSE06": 3.0, "DD-PBE0": 2.4, "HISS": 1.3, "HSE06, relaxed": 3.0}, "range_in_decades": 2.7, "H's_rate_over_D's": 2.2}, "400 °C": {"prefactor_THz": 130.0, "log10_of_the_rate_per_second": {"r²SCAN": 6.1, "HSE06": 5.3, "DD-PBE0": 4.8, "HISS": 4.0, "HSE06, relaxed": 5.3}, "range_in_decades": 2.1, "H's_rate_over_D's": 1.9}}}, {"hop": "the proton moves to another O", "saddles_on_the_way": 2, "at_the_highest": "a rearrangement on the way", "H_moves_Å": [2.58], "film's_change": {"furthest_move": "Ga by 0.52 Å", "move_over_0.5_Å": "1 Ga", "bonds_broken": "1 Ga–O", "bonds_made": "1 Ga–O"}, "saddle": {"its_unstable_mode_moves_most": "O", "hydrogen": [{"nearest_O_Å": 0.99, "next_O_Å": 1.95, "between_those_O_Å": 2.9, "nearest_O's_metals": "Ga at 1.92 Å (4 O), Ga at 1.92 Å (5 O)", "Bader_charge_e": 0.62}], "moving_O's_metals": "Ga at 1.78 Å (4 O), Ga at 1.88 Å (5 O)", "atoms_within_3.5_Å_of_the_moving_O_xyz": "O 0.00 0.00 0.00; Ga 0.75 -0.73 -1.44; Ga -1.69 0.47 0.66; H 1.05 -1.27 1.04; O -2.41 -1.13 0.00; O -1.20 0.34 2.48; O -1.53 2.36 0.36; O 1.82 -1.67 1.51; O 1.86 1.27 1.90; O -0.51 -0.75 -2.90; O 2.47 -0.25 -1.82; O 1.41 -2.49 -1.24; In -0.19 2.93 -1.15; O 1.81 2.75 -0.65; In 0.09 1.90 2.88; Ga 2.96 -0.15 1.78; O 0.58 1.83 -2.90", "imaginary_wavenumber_cm⁻¹": 61}, "end": {"hydrogen_is": "a hydroxyl", "hydrogen": [{"nearest_O_Å": 1.0, "next_O_Å": 1.7, "between_those_O_Å": 2.64, "nearest_O's_metals": "Ga at 1.90 Å (4 O), Ga at 1.93 Å (4 O)", "Bader_charge_e": 0.62}]}, "end_over_the_start_eV": {"r²SCAN": 0.5, "HSE06": 0.51, "DD-PBE0": 0.5, "HISS": 0.47, "HSE06, relaxed": 0.51}, "barrier_eV": {"r²SCAN": 1.09, "HSE06": 1.01, "DD-PBE0": 0.98, "HISS": 0.9, "HSE06, relaxed": 1.02}, "barrier's_range_across_methods": {"eV": 0.19, "percent_of_their_mean": 19}, "zero-point_change_eV": 0.03, "rates": {"100 °C": {"prefactor_THz": 15.0, "log10_of_the_rate_per_second": {"r²SCAN": -1.5, "HSE06": -0.5, "DD-PBE0": 0.0, "HISS": 1.0, "HSE06, relaxed": -0.6}, "range_in_decades": 2.6, "H's_rate_over_D's": 0.9}, "250 °C": {"prefactor_THz": 21.0, "log10_of_the_rate_per_second": {"r²SCAN": 2.8, "HSE06": 3.6, "DD-PBE0": 3.9, "HISS": 4.7, "HSE06, relaxed": 3.5}, "range_in_decades": 1.8, "H's_rate_over_D's": 1.0}, "400 °C": {"prefactor_THz": 25.0, "log10_of_the_rate_per_second": {"r²SCAN": 5.2, "HSE06": 5.8, "DD-PBE0": 6.1, "HISS": 6.7, "HSE06, relaxed": 5.8}, "range_in_decades": 1.4, "H's_rate_over_D's": 1.0}}}, {"hop": "the proton moves to another O", "saddles_on_the_way": 3, "H_moves_Å": [3.32], "film's_change": {"furthest_move": "Ga by 0.69 Å", "move_over_0.5_Å": "1 Ga and 1 O", "bonds_broken": "1 In–O and 1 Ga–O", "bonds_made": "1 Ga–O"}, "saddle": {"its_unstable_mode_moves_most": "H", "hydrogen": [{"nearest_O_Å": 1.171, "next_O_Å": 1.27, "between_those_O_Å": 2.44, "nearest_O's_metals": "Ga at 1.87 Å (4 O), Ga at 1.97 Å (5 O), In at 2.54 Å (6 O)", "Bader_charge_e": 0.59}], "atoms_within_3.5_Å_of_the_moving_H_xyz": "H 0.00 0.00 0.00; O -0.30 -0.49 1.02; O 0.52 0.51 -1.04; Ga 0.62 -1.99 0.39; In -0.27 2.05 0.87; O -0.50 -2.03 -1.21; Ga -0.32 -0.49 -2.36; O 1.75 1.66 1.14; In 2.60 0.54 -0.56; O 2.36 -1.53 0.06; Ga -1.77 -0.50 2.32; O -1.70 2.34 -0.67; O -1.58 1.42 2.33; O -3.23 -0.35 -0.94; O -1.18 0.94 -3.13", "imaginary_wavenumber_cm⁻¹": 726}, "end": {"hydrogen_is": "a hydroxyl", "hydrogen": [{"nearest_O_Å": 0.987, "next_O_Å": 1.77, "between_those_O_Å": 2.75, "nearest_O's_metals": "Ga at 1.88 Å (4 O), In at 2.16 Å (6 O)", "Bader_charge_e": 0.58}]}, "end_over_the_start_eV": {"r²SCAN": 0.9, "HSE06": 0.91, "DD-PBE0": 0.91, "HISS": 0.91, "HSE06, relaxed": 0.9}, "barrier_eV": {"r²SCAN": 1.18, "HSE06": 1.19, "DD-PBE0": 1.21, "HISS": 1.24, "HSE06, relaxed": 1.19}, "barrier's_range_across_methods": {"eV": 0.06, "percent_of_their_mean": 5}, "zero-point_change_eV": -0.1, "other_saddles_that_slow_it": [{"over_r²SCAN's_highest_eV": {"r²SCAN": -0.11, "HSE06": -0.14, "DD-PBE0": -0.16, "HISS": -0.2}, "imaginary_wavenumber_cm⁻¹": 288, "zero-point_change_eV": 0.0, "prefactor_THz": {"100 °C": 9.4, "250 °C": 11.0, "400 °C": 13.0}}], "rates": {"100 °C": {"prefactor_THz": 390.0, "log10_of_the_rate_per_second": {"r²SCAN": -1.7, "HSE06": -1.7, "DD-PBE0": -1.9, "HISS": -2.2, "HSE06, relaxed": -1.7}, "range_in_decades": 0.5, "H's_rate_over_D's": 1.8}, "250 °C": {"prefactor_THz": 170.0, "log10_of_the_rate_per_second": {"r²SCAN": 2.5, "HSE06": 2.5, "DD-PBE0": 2.4, "HISS": 2.2, "HSE06, relaxed": 2.5}, "range_in_decades": 0.3, "H's_rate_over_D's": 1.5}, "400 °C": {"prefactor_THz": 110.0, "log10_of_the_rate_per_second": {"r²SCAN": 4.9, "HSE06": 4.9, "DD-PBE0": 4.8, "HISS": 4.7, "HSE06, relaxed": 4.9}, "range_in_decades": 0.2, "H's_rate_over_D's": 1.4}}, "notes": ["Its rates, and H's over D's (in r²SCAN), count the other saddle given too, while the barrier and the prefactor beside them are those of r²SCAN's highest alone. A height over it is from single points at both saddles, as the search left them, with spin tested only at a narrow gap. Relaxed HSE06 takes HSE06's."]}], "notes": ["It also shifts to and from a neighbouring place, over less than 0.2 eV and with too low a barrier back to count as a hop."]}, {"charge": "−1", "start": {"hydrogen_is": "H on metal", "hydrogen": [{"nearest_O_Å": 2.377, "its_metals": "Ga at 1.54 Å (3 O)", "Bader_charge_e": -0.4}]}, "search": "22 relaxations at neighbouring places, 20 NEBs and 21 saddles", "ionising": "It can give electrons to the conduction band, as it becomes a hydroxyl. In r²SCAN the lowest such way found has its top 1.24 eV over the start. That is only an upper bound, and has no rate, since the band lies well over its true edge at this k-point.", "hops": [{"hop": "H moves among the metals", "saddles_on_the_way": 3, "H_moves_Å": [4.42], "film's_change": {"furthest_move": "O by 0.92 Å", "move_over_0.5_Å": "3 O", "bonds_broken": "1 In–O and 2 Ga–O", "bonds_made": "1 In–O and 2 Ga–O"}, "saddle": {"its_unstable_mode_moves_most": "H", "hydrogen": [{"nearest_O_Å": 2.311, "its_metals": "Ga at 1.71 Å (4 O)", "Bader_charge_e": -0.49}], "atoms_within_3.5_Å_of_the_moving_H_xyz": "H 0.00 0.00 0.00; Ga 0.08 0.57 -1.61; Ga -0.04 2.18 0.71; O 1.26 1.84 -0.59; O -1.85 0.49 -1.54; O -1.95 -1.25 1.11; O 1.25 -0.78 -2.27; O -0.24 -2.69 -0.69; Ga -2.65 -0.84 -0.57; O -1.23 1.61 2.02; Ga -0.70 -2.62 1.08; Ga -1.99 0.00 2.46; Ga 1.32 -2.48 -1.60; O -1.28 2.95 -0.50; Ga 2.99 1.37 -0.03; O 3.33 -0.21 0.97", "imaginary_wavenumber_cm⁻¹": 149}, "end": {"hydrogen_is": "H on metal", "hydrogen": [{"nearest_O_Å": 2.471, "its_metals": "Ga at 1.59 Å (4 O)", "Bader_charge_e": -0.44}]}, "end_over_the_start_eV": {"r²SCAN": -0.25, "HSE06": -0.23, "DD-PBE0": -0.22, "HISS": -0.21, "HSE06, relaxed": -0.23}, "barrier_eV": {"r²SCAN": 0.81, "HSE06": 0.87, "DD-PBE0": 0.92, "HISS": 1.04, "HSE06, relaxed": 0.86}, "barrier's_range_across_methods": {"eV": 0.23, "percent_of_their_mean": 25}, "zero-point_change_eV": -0.07, "other_saddles_that_slow_it": [{"over_r²SCAN's_highest_eV": {"r²SCAN": -0.01, "HSE06": -0.03, "DD-PBE0": -0.04, "HISS": -0.05}, "imaginary_wavenumber_cm⁻¹": 118, "zero-point_change_eV": -0.05, "prefactor_THz": {"100 °C": 16.0, "250 °C": 12.0, "400 °C": 11.0}}], "rates": {"100 °C": {"prefactor_THz": 64.0, "log10_of_the_rate_per_second": {"r²SCAN": 2.2, "HSE06": 1.6, "DD-PBE0": 1.0, "HISS": -0.6, "HSE06, relaxed": 1.8}, "range_in_decades": 2.8, "H's_rate_over_D's": 1.2}, "250 °C": {"prefactor_THz": 40.0, "log10_of_the_rate_per_second": {"r²SCAN": 5.2, "HSE06": 4.8, "DD-PBE0": 4.3, "HISS": 3.2, "HSE06, relaxed": 4.9}, "range_in_decades": 2.0, "H's_rate_over_D's": 1.2}, "400 °C": {"prefactor_THz": 31.0, "log10_of_the_rate_per_second": {"r²SCAN": 6.9, "HSE06": 6.5, "DD-PBE0": 6.2, "HISS": 5.3, "HSE06, relaxed": 6.6}, "range_in_decades": 1.5, "H's_rate_over_D's": 1.1}}, "notes": ["Its rates, and H's over D's (in r²SCAN), count the other saddle given too, while the barrier and the prefactor beside them are those of r²SCAN's highest alone. A height over it is from single points at both saddles, as the search left them, with spin tested only at a narrow gap. Relaxed HSE06 takes HSE06's."]}, {"hop": "from H on metal to a hydroxyl", "saddles_on_the_way": 1, "H_moves_Å": [1.14], "film's_change": {"furthest_move": "In by 0.98 Å", "move_over_0.5_Å": "1 In, 4 O and 1 Ga", "bonds_broken": "1 In–O and 2 Ga–O", "bonds_made": "1 In–O and 2 Ga–O"}, "saddle": {"its_unstable_mode_moves_most": "H", "hydrogen": [{"nearest_O_Å": 1.407, "next_O_Å": 2.53, "between_those_O_Å": 2.73, "nearest_O's_metals": "Ga at 1.78 Å (4 O), Ga at 1.93 Å (5 O)", "its_metals": "Ga at 1.60 Å (3 O)", "Bader_charge_e": 0.03}], "atoms_within_3.5_Å_of_the_moving_H_xyz": "H 0.00 0.00 0.00; O 0.80 1.15 -0.15; Ga -0.78 -1.03 0.94; O -1.87 1.70 -0.08; O -1.06 -0.44 -2.50; Ga -0.31 2.72 -0.34; Ga 2.50 0.99 -0.63; Ga -2.13 0.86 -1.74; O 0.07 -1.25 2.61; O 2.04 -2.00 0.74; O -1.03 -2.80 0.23; O -2.52 -0.58 1.58; In -1.93 -2.16 -1.57; O -0.51 2.61 -2.20", "imaginary_wavenumber_cm⁻¹": 673}, "end": {"hydrogen_is": "a hydroxyl", "hydrogen": [{"nearest_O_Å": 0.994, "next_O_Å": 2.55, "between_those_O_Å": 2.7, "nearest_O's_metals": "Ga at 1.83 Å (4 O), Ga at 2.11 Å (5 O)", "Bader_charge_e": 0.51}], "trapped_electrons": {"of_the_highest_filled_level": "Ga with 3 O has 22% (and gains 0.77 e)"}}, "end_over_the_start_eV": {"r²SCAN": 0.81, "HSE06": 0.92, "DD-PBE0": 1.06, "HISS": 1.29, "HSE06, relaxed": 0.87}, "barrier_eV": {"r²SCAN": 1.13, "HSE06": 1.18, "DD-PBE0": 1.24, "HISS": 1.33, "HSE06, relaxed": 1.18}, "barrier's_range_across_methods": {"eV": 0.2, "percent_of_their_mean": 17}, "zero-point_change_eV": -0.09, "rates": {"100 °C": {"prefactor_THz": 590.0, "log10_of_the_rate_per_second": {"HSE06": -1.2, "DD-PBE0": -2.0, "HISS": -3.2, "HSE06, relaxed": -1.2}, "range_in_decades": 2.0, "H's_rate_over_D's": 2.3}, "250 °C": {"prefactor_THz": 310.0, "log10_of_the_rate_per_second": {"HSE06": 3.1, "DD-PBE0": 2.6, "HISS": 1.7, "HSE06, relaxed": 3.1}, "range_in_decades": 1.4, "H's_rate_over_D's": 1.8}, "400 °C": {"prefactor_THz": 230.0, "log10_of_the_rate_per_second": {"HSE06": 5.5, "DD-PBE0": 5.1, "HISS": 4.4, "HSE06, relaxed": 5.5}, "range_in_decades": 1.1, "H's_rate_over_D's": 1.6}}, "notes": ["At the saddle, in r²SCAN, the highest filled level lies over the conduction edge or within 0.3 eV of it, so in a larger cell the band may take its electrons.", "At the end, in r²SCAN, HSE06 and HISS, the highest filled level lies over the conduction edge or within 0.3 eV of it, so in a larger cell the band may take its electrons.", "In HISS there is little or no barrier back, so the end wouldn't last."]}]}], "note_on_the_runs": "A run of rough relaxations has up to four, with the time of all and the steps of the longest.", "run_times": ["rough r²SCAN relaxations of a search, in our DFT code (181 atoms): 224 s on 8 vCPUs (AMD EPYC).", "rough r²SCAN relaxations of a search, in our DFT code, 13 runs (181 atoms): 175 to 939 s each on 4 vCPUs (AMD EPYC, Intel Xeon).", "rough r²SCAN bands, with their saddles and descents, in our DFT code, 45 runs (181 atoms): 101 to 6,515 s each on 8 vCPUs (AMD EPYC, Intel Xeon).", "rough r²SCAN bands, with their saddles and descents, in our DFT code, 45 runs (181 atoms): 227 to 7,297 s each on 4 vCPUs (AMD EPYC, Intel Xeon).", "r²SCAN saddle search and single point, in our DFT code, 6 runs (181 atoms): 300 to 826 s each on 8 vCPUs (AMD EPYC, Intel Xeon).", "single points in HSE06, DD-PBE0, HISS, with the search for lower states, in our DFT code, 10 runs (181 atoms): 41 to 117 s each on one H100.", "HSE06 saddle search and single point, in our DFT code, 5 runs (181 atoms): 33 to 45 s each on one H100.", "r²SCAN relaxation and single point, in our DFT code, 5 runs (181 atoms): 276 to 924 s each on 8 vCPUs (Intel Xeon).", "HSE06 relaxation and single point, in our DFT code, 5 runs (181 atoms): 23 to 44 s each on one H100.", "the whole cell's rough r²SCAN force constants, by finite differences, in our DFT code, 9 runs (181 atoms): 199 to 293 s each on one H100.", "single points in r²SCAN, HSE06, DD-PBE0, HISS, with the search for lower states, in our DFT code, 4 runs (181 atoms): 40 to 44 s each on one H100."]}